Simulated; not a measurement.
{"formula": "PbSbO2Br", "space_group": "Cmcm", "property": "electric field gradients and quadrupole couplings", "method": {"name": "r²SCAN", "program": "dft", "known_error": "In our tests on 74 crystals, 83 quadrupole couplings of various elements lay typically 10% from the measured ones, and within 25% four times in five, though small ones can be far off."}, "notes": ["The gradients are for atoms at rest. Vzz is the tensor's principal value of largest size. A coupling is the size of eQVzz/h, for the isotope's tabulated quadrupole moment Q (Stone, IAEA, INDC(NDS)-0833, 2021).", "Spin–orbit coupling is left out, which can move the gradients at and beside Pb and Sb. In our tests it moved some heavy elements' by next to nothing, and Bi's in Bi₂Se₃ by over half.", "We haven't compared a gradient at Pb with measurement, so the known error doesn't cover it.", "The remaining notes are on the crystal's structure and ground state.", "The gap in r²SCAN is typically 20 to 30% too narrow, by our tests.", "With spin–orbit coupling a gap in r²SCAN is usually too narrow, so it needn't be nearer the real one than the gap without."], "caution": "Some of these results are doubtful; see the notes after them.", "structure": {"cell": {"a": 5.694, "b": 12.879, "c": 5.503}, "sites": [["Pb", "4c", 0, 0.1112, 0.25], ["Sb", "4c", 0, 0.4249, 0.25], ["O", "8e", 0.2757, 0, 0], ["Br", "4c", 0, 0.7561, 0.25]], "relaxed_in": "r²SCAN", "starting_structure": "a calculated one from the Materials Project"}, "values": {"sites": {"Pb": {"Vzz_1e21_V_per_m2": -1.68, "asymmetry": 0.02}, "Sb": {"Vzz_1e21_V_per_m2": -27.3, "asymmetry": 0.21, "isotope": "121Sb", "quadrupole_coupling_size_MHz": 359, "highest_NQR_line_MHz": 107}, "O": {"Vzz_1e21_V_per_m2": 4.51, "asymmetry": 0.87, "isotope": "17O", "quadrupole_coupling_size_MHz": 2.79, "highest_NQR_line_MHz": 0.754}, "Br": {"Vzz_1e21_V_per_m2": 3.48, "asymmetry": 0.59, "Vzz_axis": "along b", "isotope": "79Br", "quadrupole_coupling_size_MHz": 26.0, "highest_NQR_line_MHz": 13.7}}}, "ground_state": {"method": "r²SCAN", "program": "dft", "energy_above_hull_meV_per_atom": 0, "magnetic_order": "none"}, "notes_on_the_results": {"notes": ["By Löwdin's projections, Br's p orbital along the axis of Vzz holds 1.83 electrons, and the two across it 1.83 each on average. These counts move charge from anions to cations, so they compare only between sites with like neighbours, and to about 0.03 electron. In our tests an imbalance of under 0.2 electron followed the gradient poorly.", "Where the asymmetry is near 1, Vzz's sign and axis say little."]}, "run_times": {"this_property": ["r²SCAN single point with electric field gradients (10 atoms, 200 k-points): 18 s on 4 vCPUs (Intel Xeon).", "r²SCAN single point (10 atoms, 200 k-points): 8 s on 4 vCPUs (AMD EPYC).", "Together these used 1.7 vCPU-minutes."]}}